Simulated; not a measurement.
{"formula": "C12H21F2NO3S", "space_group": "P2_1", "property": "spin–orbit splittings at the band edges", "method": {"name": "r²SCAN with spin–orbit coupling", "program": "dft", "known_error": "In our tests on 11 semiconductors with no atom heavier than tellurium, r²SCAN's split-off energies were typically 5% under the measured ones (in Carrier and Wei, arXiv:cond-mat/0403409), while its gaps are usually too narrow, and its spin splittings have had only one test against measurement (Sakano et al., arXiv:1205.3005)."}, "notes": ["The bands, and so the gap, were made self-consistent with spin–orbit coupling, with no atom moved.", "Coordinates of k are in the reciprocal axes of the conventional cell.", "The remaining notes are on the crystal's structure and ground state.", "In a crystal of molecules, the gap in r²SCAN+rVV10 was typically 35 to 45% narrower than by G₀W₀ in our tests."], "structure": {"cell": {"a": 9.11, "b": 9.352, "c": 9.154, "beta": 113.98}, "sites": [["C", "2a", 0.0061, 0, 0.2332], ["C", "2a", 0.0137, 0.1455, 0.1579], ["C", "2a", 0.0957, 0.1414, 0.0453], ["C", "2a", 0.1548, 0.5325, 0.3671], ["C", "2a", 0.1606, 0.6931, 0.9288], ["C", "2a", 0.1699, 0.9322, 0.3224], ["C", "2a", 0.2145, 0.2295, 0.0568], ["C", "2a", 0.2799, 0.4815, 0.5271], ["C", "2a", 0.3478, 0.873, 0.9338], ["C", "2a", 0.3555, 0.98, 0.8141], ["C", "2a", 0.3769, 0.6041, 0.631], ["C", "2a", 0.3889, 0.3689, 0.5025], ["H", "2a", 0.0524, 0.0619, 0.9506], ["H", "2a", 0.0646, 0.4252, 0.8613], ["H", "2a", 0.0742, 0.221, 0.2545], ["H", "2a", 0.0147, 0.5849, 0.5646], ["H", "2a", 0.0755, 0.4452, 0.3027], ["H", "2a", 0.0805, 0.6189, 0.3803], ["H", "2a", 0.1659, 0.8433, 0.3983], ["H", "2a", 0.2163, 0.5722, 0.2942], ["H", "2a", 0.2594, 0.3102, 0.1498], ["H", "2a", 0.2702, 0.2249, 0.9724], ["H", "2a", 0.2624, 0.0615, 0.7881], ["H", "2a", 0.2986, 0.686, 0.6454], ["H", "2a", 0.3193, 0.2784, 0.4344], ["H", "2a", 0.3374, 0.9279, 0.7014], ["H", "2a", 0.3718, 0.9212, 0.0498], ["H", "2a", 0.4304, 0.7836, 0.9518], ["H", "2a", 0.4586, 0.5671, 0.7496], ["H", "2a", 0.4504, 0.6515, 0.5746], ["H", "2a", 0.4529, 0.4171, 0.4366], ["H", "2a", 0.478, 0.3294, 0.6165], ["H", "2a", 0.4727, 0.0324, 0.8604], ["O", "2a", 0.0748, 0.2747, 0.5241], ["O", "2a", 0.1849, 0.8172, 0.8709], ["O", "2a", 0.2625, 0.625, 0.0337], ["N", "2a", 0.0751, 0.5203, 0.6606], ["S", "2a", 0.1804, 0.3839, 0.6385], ["F", "2a", 0.2303, 0.8828, 0.2174], ["F", "2a", 0.2767, 0.0311, 0.418]], "relaxed_in": "r²SCAN+rVV10", "starting_structure": "a measured one from the Crystallography Open Database"}, "values": {"r²SCAN_gap_without_the_coupling_eV": 4.54, "r²SCAN_gap_with_the_coupling_eV": 4.54, "valence_top_at": "near k = (0.42, 0, −0.42)", "conduction_bottom_at": "zone-boundary point k = (0.5, 0, 0)", "valence_spin_splitting_meV": 0, "valence_spin_splitting_coefficient_α_eV_Å": "under 0.05", "conduction_spin_splitting_meV": 0, "conduction_spin_splitting_coefficient_α_eV_Å": "under 0.05"}, "ground_state": {"method": "r²SCAN+rVV10", "program": "dft", "energy_above_hull_meV_per_atom": 205, "magnetic_order": "none"}, "notes_on_the_results": {"notes": ["Without the coupling, neither edge is a threefold level that lies clear of the other bands, so no split-off energy is given.", "Spins at the valence edge: the band's two branches lie within 1 meV of each other. Near the zone-boundary point k = (0.5, 0, −0.5) they have no splitting that is linear in k, or one with a coefficient under 0.05 eV Å.", "Spins at the conduction edge: the band's two branches lie within 1 meV of each other. Near the zone-boundary point k = (0.5, 0, 0) they have no splitting that is linear in k, or one with a coefficient under 0.05 eV Å.", "The remaining notes are on the crystal's structure and ground state.", "Its volume ends 6% smaller than in the measured structure from which it began. The calculation leaves out thermal and zero-point expansion."]}, "run_times": {"this_property": ["r²SCAN single point, 2 runs (80 atoms): 17 s (16 k-points) and 75 s (60 k-points) on 16 vCPUs (Intel Xeon).", "r²SCAN single point with band energies, 2 runs (80 atoms, 16 k-points): 61 s (bands at 22 k-points) and 83 s (bands at 61 k-points) on 16 vCPUs (Intel Xeon).", "r²SCAN+SOC single point with band energies (80 atoms, 16 k-points, with a search for the band edges over many further k-points): 2.3 min on 16 vCPUs (AMD EPYC).", "Together these used 99 vCPU-minutes."]}}